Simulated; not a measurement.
{"guest": "S", "face": "Al₃Ta(110)", "about": "S on the face and between the atoms under it. That bears on whether it gathers at the face of a growing film of Al3Ta, or is buried in it. The face was cut from the crystal with a = 3.85, c = 8.55 Å, with Al outermost.", "coverage": "1 S atom in the cell, or 1.4 on each nm²", "method": "Plane-wave PAW DFT in VASP 6.6.1, with its usual datasets at 450 eV. rev-vdW-DF2 made the structures, from the proposals of the learned potential PET-MAD. RPBE, BEEF-vdW and r²SCAN+rVV10 are single points on those, with all lengths scaled to each one's own lattice. The face is an ideal one, in a small cell with no other defect, and energies are electronic unless they say otherwise. The slab is Al42Ta12, 10.8 Å thick with its lowest 18 atoms held, in a cell of 0.70 nm² by 24.4 Å. Its k-mesh is 3×3 for structures and 4×4 shifted for energies, which are extrapolated from a Gaussian smearing of 0.2 eV, and have a dipole correction. The slab's runs have no spin, and each state was tested for a magnet from one start in rev-vdW-DF2. Against rev-vdW-DF2's, lengths are +0.9% in RPBE, +0.2% in BEEF-vdW, -0.5% in r²SCAN+rVV10. A depth is measured from the surface that a ball of radius 4 Å traces as it rolls over the film's nuclei. An atom is on the face where that is negative, shallow down to 2.15 Å, and deep from there to 5 Å.", "search": "PET-MAD relaxed 130 starts of the atom, on the face and under it, and found 7 minima that leave the other atoms on their sites. DFT relaxed the lowest few of each zone, and also started in up to three shallow holes where PET-MAD has no minimum. A zone's state is the lowest that ended there. Any structure in which whole planes of the film had slid was set aside, even if lower, since these values are for the unfaulted film. PET-MAD then tried 96 bands between near minima, and 48 pushes of the atom. A top is the highest saddle that DFT converged on the lowest route that was found between two states, and was followed down on both sides. A route may begin at any site on the face whose depth is less than −0.8 Å, since moves along the face are taken to be easier. A lower state or route may exist, and a hop this near the face needn't have the bulk's barrier. Last, as a test, each buried state with a film atom over 0.6 Å off its clean site was shaken at random, by about 0.08 Å an atom, and relaxed again. One such shake can miss an unstable state.", "known_errors": ["Our check against measurements, mostly quoted ones, had only lone atoms in pure metals, with no halogen and only two on a lattice site. It added the interstitials' zero-point energies. For the deepest H's energy against the enthalpy of solution in the bulk, in 14 cases (H), rev-vdW-DF2 was off by a mean 0.11 eV (24% of their mean size), and by 21% in the changes between them, which met our mark. The first figure is 42% in RPBE, 52% in BEEF-vdW and 23% in r²SCAN+rVV10. For the face's state against the deepest, beside the enthalpy of segregation, in 15 cases (C, S, Si and H), rev-vdW-DF2 was off by a mean 0.29 eV (23% of their mean size), and by 56% in the changes between them, which missed our mark. The first figure is 25% in RPBE, 25% in BEEF-vdW and 30% in r²SCAN+rVV10. Those on a lattice site were off by 0.70 eV (50%) and 0.75 eV (79%), against measurements that we had marked beforehand as weak.", "For the barriers against measured ones, most of which are of diffusion in the bulk and were set beside the inner hop's, in 15 cases (C, H, N and O), rev-vdW-DF2 was off by a mean 0.24 eV (18% of their mean size), and by 34% in the changes between them, which missed our mark. The first figure is 17% in RPBE, 19% in BEEF-vdW and 19% in r²SCAN+rVV10.", "In random samples, the differences between a case's states and tops moved by a mean 0.01 eV (1% of their mean size) and at most 0.10 eV, in 174 cases, with two more k-points each way in rev-vdW-DF2. Lone atoms' formation energies then moved by a mean 0.01 eV (1% of their mean size) and at most 0.14 eV, in 171 cases. The Bader charges' grid wasn't tested.", "Our DFT code, a second code with its own datasets, differed on the energies between states and tops by a mean 0.02 eV (1% of their mean size) and at most 0.14 eV, in 122 cases, and in r²SCAN+rVV10 by a mean 0.02 eV (1% of their mean size) and at most 0.15 eV, in 122 cases. It didn't repeat the formation energies.", "On lattice sites, a larger slab moved those differences in rev-vdW-DF2 by a mean 0.11 eV (13% of their mean size) and at most 0.53 eV, in 18 cases, and the formation energies by a mean 0.09 eV (5% of their mean size) and at most 0.59 eV, in 20 cases.", "Between the atoms, a larger slab moved those differences in rev-vdW-DF2 by a mean 0.08 eV (4% of their mean size) and at most 0.37 eV, in 9 cases, and the formation energies by a mean 0.05 eV (4% of their mean size) and at most 0.20 eV, in 9 cases.", "With three times the starts, on the same potential, 1 of 119 states and 1 of 15 tops were new or over 0.05 eV lower."], "states": {"on the face": {"formation_energy_eV": {"from": "H2S less H2, in the gas", "rev-vdW-DF2": -1.94, "RPBE": -1.53, "BEEF-vdW": -1.84, "r²SCAN+rVV10": -1.93, "range": "0.41 eV, 23% of their mean size", "signs": "agree"}, "in_rev-vdW-DF2": {"depth_Å": -1.91, "height_over_the_clean_face's_outermost_atoms_Å": 1.31, "nearest_neighbours_Å": {"Al": [2.25, 2.25]}, "bader_charge_e": -1.41, "largest_move_of_a_film_atom_Å": 0.19, "strain_energy_of_the_film_without_its_guests_on_the_structures_mesh_eV": 0.25, "wavenumbers_cm-1": "149 269 318", "it_and_its_neighbours_Å": "S 0.00 0.00 1.31; Al -1.08 1.52 0.06; Al -1.08 -1.52 0.06"}}, "shallow": "No minimum was found that leaves the other atoms on their sites. DFT's starts there ended 2 on the face and 2 with one of the film's atoms moved by over 1.5 Å. The lowest structure at that depth, with one of the film's atoms moved by over 1.5 Å, lies +2.89 eV from the state on the face, in rev-vdW-DF2 on the structures' mesh.", "deep": {"formation_energy_eV": {"from": "H2S less H2, in the gas", "rev-vdW-DF2": 3.38, "RPBE": 3.95, "BEEF-vdW": 3.81, "r²SCAN+rVV10": 3.97, "range": "0.59 eV, 16% of their mean size", "signs": "agree"}, "energy_over_that_on_the_face_eV": {"rev-vdW-DF2": 5.32, "RPBE": 5.48, "BEEF-vdW": 5.65, "r²SCAN+rVV10": 5.9, "range": "0.58 eV, 10% of their mean size", "signs": "agree"}, "in_rev-vdW-DF2": {"depth_Å": 4.64, "height_over_the_clean_face's_outermost_atoms_Å": -5.19, "nearest_neighbours_Å": {"Al": [2.08, 2.26, 2.28], "Ta": [2.32, 2.34]}, "bader_charge_e": -2.04, "largest_move_of_a_film_atom_Å": 0.64, "strain_energy_of_the_film_without_its_guests_on_the_structures_mesh_eV": 3.06, "wavenumbers_cm-1": "308 452 485", "it_and_its_neighbours_Å": "S 0.00 0.00 -5.19; Al -2.08 -0.13 -5.31; Al 0.96 1.33 -6.74; Al 1.04 -1.45 -3.78; Ta 0.82 1.46 -3.60; Ta 0.77 -1.57 -6.75"}}}, "barriers": {"rates": "By transition-state theory for one atom, at kT/h over the highest in free energy of the top and the two states, with no tunnelling or count of equivalent paths. Only that atom vibrates, harmonically and as in rev-vdW-DF2, with modes under 50 cm⁻¹ raised to that. At a top it has the two modes across its own motion.", "°C": [200, 300, 400], "from the face to the deep state": {"route": "PET-MAD's route has 6 saddles, of which DFT tried the highest 2. DFT tried the tops of 3 routes.", "inward": {"barrier_eV": {"rev-vdW-DF2": 6.0, "RPBE": 6.16, "BEEF-vdW": 6.32, "r²SCAN+rVV10": 6.73, "range": "0.73 eV, 12% of their mean size"}, "rev-vdW-DF2_zero_point_change_to_the_top_eV": -0.01, "rev-vdW-DF2_prefactor_at_300_°C_per_s": "3.3e+12", "log10_rate_constant_per_s": {"rev-vdW-DF2": [-51.3, -40.2, -32.3], "RPBE": [-53.1, -41.6, -33.6], "BEEF-vdW": [-54.8, -43.0, -34.8], "r²SCAN+rVV10": [-59.2, -46.6, -37.8], "range": [7.9, 6.4, 5.5]}}, "outward": {"no_single_barrier_or_rate": "In rev-vdW-DF2 on the structures' mesh, the route passes a minimum 1.24 eV under this state, at a depth of 3.8 Å, from which it has to climb 1.88 eV. That minimum would hold the atom, and the top's height wouldn't give the time that this way takes.", "top_over_this_state_eV": {"rev-vdW-DF2": 0.67, "RPBE": 0.68, "BEEF-vdW": 0.67, "r²SCAN+rVV10": 0.83, "range": "0.16 eV, 22% of their mean size"}}, "top_in_rev-vdW-DF2": {"depth_Å": 3.73, "height_over_the_clean_face's_outermost_atoms_Å": -4.17, "nearest_neighbours_Å": {"Al": [2.22, 2.22, 2.39, 2.39], "Ta": [2.25]}, "bader_charge_e": -2.02, "largest_move_of_a_film_atom_Å": 0.82, "strain_energy_of_the_film_without_its_guests_on_the_structures_mesh_eV": 3.68, "wavenumbers_cm-1": "302 343", "it_and_its_neighbours_Å": "S 0.00 0.00 -4.17; Al -0.71 -1.61 -5.53; Al -0.71 1.61 -5.53; Ta 2.10 0.00 -3.36; Al -0.58 -1.44 -2.36; Al -0.58 1.44 -2.36"}, "minima_on_its_two_sides_in_rev-vdW-DF2": {"outer": {"is": "deep", "depth_Å": 3.22, "eV_against_the_top_on_the_structures_mesh": -0.55}, "inner": {"is": "with one of the film's atoms moved by over 1.5 Å", "depth_Å": 3.83, "eV_against_the_top_on_the_structures_mesh": -1.88}}}}, "doubts": ["Some of these results are doubtful; see the notes after them."], "notes_on_the_results": {"doubts": ["The deep state isn't the lowest that was found. A structure with one of the film's atoms moved by over 1.5 Å lies 1.97 eV lower, in rev-vdW-DF2 on the structures' mesh, and such structures weren't sought for themselves."]}, "run_times": ["rev-vdW-DF2 single points on a crystal at several volumes in VASP (4 atoms): 444 s on 16 vCPUs (AMD EPYC).", "RPBE single points on a crystal at several volumes in VASP (4 atoms): 73 s on 16 vCPUs (AMD EPYC).", "BEEF-vdW single points on a crystal at several volumes in VASP (4 atoms): 571 s on 16 vCPUs (AMD EPYC).", "r²SCAN+rVV10 single points on a crystal at several volumes in VASP (4 atoms): 232 s on 16 vCPUs (AMD EPYC).", "a search with the learned potential PET-MAD, 5 runs (54 to 55 atoms): 18 to 3,931 s each on 16 vCPUs (AMD EPYC, Intel Xeon).", "rev-vdW-DF2 relaxation of a slab in VASP, with the learned potential PET-MAD choosing the steps, 13 runs (54 to 55 atoms): 305 to 2,766 s each on 16 vCPUs (AMD EPYC, Intel Xeon).", "rev-vdW-DF2 single point on a slab in VASP, with Bader's charges by critic2, 4 runs (54 to 55 atoms): 369 to 470 s each on 16 vCPUs (AMD EPYC).", "RPBE, BEEF-vdW and r²SCAN+rVV10 single points on a slab in VASP, 4 runs (54 to 55 atoms): 1,260 to 1,887 s each on 16 vCPUs (AMD EPYC, Intel Xeon).", "rev-vdW-DF2 test for spin in VASP (54 atoms): 876 s on 16 vCPUs (AMD EPYC).", "rev-vdW-DF2 test for spin, force constants of a guest, and single point without it in VASP, 3 runs (55 atoms): 1,462 to 4,462 s each on 16 vCPUs (AMD EPYC, Intel Xeon).", "rev-vdW-DF2 search for a saddle in VASP, with the learned potential PET-MAD choosing the steps, 6 runs (55 atoms): 613 to 1,469 s each on 16 vCPUs (AMD EPYC, Intel Xeon).", "rev-vdW-DF2 relaxations from a saddle's two sides in VASP, with the learned potential PET-MAD choosing the steps (55 atoms): 1,800 s on 16 vCPUs (Intel Xeon).", "rev-vdW-DF2 relaxation of a molecule, and its single points in four functionals, in VASP, 2 runs (2 to 3 atoms): 132 to 206 s each on 16 vCPUs (AMD EPYC)."]}